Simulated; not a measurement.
{"formula": "K2In3Cl8", "space_group": "C2/m", "property": "relaxed structure and formation energy", "method": {"name": "r²SCAN+rVV10", "program": "dft"}, "notes": ["A learned potential took the relaxation's first steps, and DFT finished it. No distortion of lower symmetry was looked for, except any that an order of spins or orbitals brings, so the crystal may be unstable against one.", "The hull is built from a list of measured and predicted phases of these elements, in the same method. Most of those were relaxed by a learned potential and then loosely by DFT, which in a few left the potential's cell as it was.", "The states at the Fermi level are averaged over about 0.1 eV.", "A label such as In1 counts that element's sites, in the structure's order.", "The formation energy is relative to bcc K, fcc In and Cl₂ molecules.", "Our list of phases has no other structure of this formula, so none was compared."], "caution": "Some of these results are doubtful; see the notes after them.", "values": {"formation_energy_eV_per_atom": -1.596, "energy_above_hull_meV_per_atom": 61, "cohesive_energy_eV_per_atom": 3.16, "band_gap_eV": 0.0, "states_at_fermi_level_per_eV_per_atom": 0.17, "unenhanced_sommerfeld_coefficient_mJ_per_K2_per_mol_of_atoms": 0.4, "density_g_per_cm3": 3.22, "volume_Å3_per_atom": 27.99, "magnetic_order": "none", "dimensions_of_bonding": 3, "is_polar": false, "nearest_neighbours_Å": {"In–Cl": 2.48, "K–Cl": 3.03}, "neighbours": {"K": "10 Cl at 3.03 to 3.92 Å", "In1": "6 Cl (2 at 2.48 and 4 at 2.54 Å) [InCl₆ octahedron]", "In2": "4 Cl (2 at 2.65 and 2 at 2.89 Å) and 1 In at 3.02 Å [InCl₄, all to one side, with angles of 80, 82, 90 and 169°]", "Cl1": "1 In at 2.48 Å and 3 K (1 at 3.22 and 2 at 3.64 Å)", "Cl2": "2 In at 2.65 Å (100° apart) and 1 K at 3.03 Å", "Cl3": "2 In at 2.54 and 2.89 Å and 3 K (1 at 3.13, 1 at 3.30 and 1 at 3.92 Å)"}, "shortest_distances_of_other_pairs_Å": {"K–In": 4.0}, "lowest_mixture_of_other_formulas": [{"formula": "KInCl3", "space_group": "P-3", "share_of_atoms": 0.769, "formation_energy_eV_per_atom": -1.758, "structure_is_by_analogy": true}, {"formula": "InCl3", "space_group": "C2/m", "share_of_atoms": 0.128, "formation_energy_eV_per_atom": -1.461, "structure_is_by_analogy": true}, {"formula": "In7Cl9", "space_group": "Pa-3", "share_of_atoms": 0.103, "formation_energy_eV_per_atom": -1.137, "structure_is_from": "the Materials Project"}], "energy_above_that_mixture_meV_per_atom": 61}, "structure": {"cell": {"a": 12.391, "b": 7.098, "c": 8.294, "beta": 93.81}, "sites": [["K", "4i", 0.3095, 0, 0.8902], ["In", "2a", 0, 0, 0], ["In", "4h", 0, 0.2131, 0.5], ["Cl", "4i", 0.1605, 0, 0.1946], ["Cl", "4i", 0.3674, 0, 0.5411], ["Cl", "8j", 0.0861, 0.2504, 0.8306]], "relaxed_in": "r²SCAN+rVV10", "before_relaxation": {"source": "a calculated one from the Alexandria database", "space_group": "C2/m", "cell": {"a": 13.244, "b": 7.314, "c": 8.32, "beta": 93.95}, "sites": [["K", "4i", 0.3006, 0, 0.8961], ["In", "2a", 0, 0, 0], ["In", "4h", 0, 0.2151, 0.5], ["Cl", "4i", 0.1507, 0, 0.1994], ["Cl", "4i", 0.3777, 0, 0.5516], ["Cl", "8j", 0.0878, 0.244, 0.8341]]}}, "notes_on_the_results": {"notes": ["Through its 6 Cl, In1 shares corners with 4 In (In–Cl–In 109°). Through its 4 Cl, In2 shares an edge with 1 In, and corners with 2 In (In–Cl–In 109°). That count leaves out K.", "No moments survive from a start with parallel spins.", "In our runs, under 1% of the halogen-rich crystals that began from a measured structure were metals without moments. So the real crystal may distort, split its valences or take moments, and have a gap, though HSE06 seldom opened one in such a metal's own structure."], "on_the_method": {"known_error": "On compounds with a large volume per atom in our tests, it missed measured formation enthalpies by 0.06 eV per atom and volumes by 1.7% on average. Its competing phases and elements may have used any of our builds. Put on one zero, their energies agreed within 0.13 meV per atom in nine of ten, but about one magnetic run in fifty ended in another state."}}, "run_times": {"relaxation_and_ground_state": ["The learned potential PET-MAD, first guess at the structure, which DFT may not use (13 atoms): 13 s on 4 vCPUs (Intel Xeon).", "r²SCAN+rVV10 single point, 3 runs (13 atoms): from 9 s (36 k-points, spin-polarised) to 11 s (245 k-points) on 16 vCPUs (Intel Xeon), summing to 30 s.", "r²SCAN+rVV10 single point (13 atoms, 48 k-points, light settings): 10 s on 4 vCPUs (Intel Xeon).", "r²SCAN+rVV10 relaxation (13 atoms, 120 k-points, 7 steps): 14 s on 16 vCPUs (Intel Xeon).", "r²SCAN+rVV10 single point with band energies (13 atoms, 135 k-points, bands at 164 k-points): 18 s on 16 vCPUs (Intel Xeon).", "Together these used 18 vCPU-minutes."]}}